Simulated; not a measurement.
{"material": "amorphous Bi₅₃Ti₂₉La₁₈ oxide", "family": "optical oxide films and glasses", "design": {"base": "Bi", "second": "La", "second_percent": 18, "third": "Ti", "third_percent": 29, "fourth": null, "fourth_percent": 0}, "nominal_atomic_percent": {"Bi": 20.04, "La": 6.81, "O": 62.19, "Ti": 10.96}, "method": "One cell of this glass, which learned potentials quenched from the melt and DFT then relaxed. One cell's values scatter about the glass's. Springs kept the hot anions from pairing. So fast a quench leaves more disorder than a real glass has, and the composition may really crystallise or unmix. VASP then calculated the cells in r²SCAN+rVV10 at one k-point, without spin. A cell counts as relaxed if no force is over 0.15 eV/Å. A learned potential proposes how the ions follow a strain or a field, and directions in which it slides are pinned. That can leave one cell's modulus a fifth too high. The moduli are Voigt's averages, an upper bound. Neighbours are counted within 1.32 times the cation's usual distance to its three nearest anions, and their means are over the cations. The mean bond length averages each kind of bond's median. The formation energy is from the elements' crystals and molecules, whose runs had their own cutoff and k-meshes, with no correction. The electrons' responses are plain r²SCAN's. The spectrum is of independent electrons on a finer mesh, with the empty bands raised by HSE06's shift. Tauc's line is fitted where α is 30,000 to 200,000 per cm, and no gap is given where it ends well below the cells' lowest transitions. The index is at 633 nm, from ε∞ in a finite field, with that spectrum's dispersion.", "check_against_measurements": {"summary": "Against measurements on dense films and bulk glasses of oxides and oxynitrides, this method's mean error, and its root-mean-square error in a change, were: density 1% low and 5% (45 cases); Young's modulus 18% low and 21% (29 cases); index 1% high and 3% (34 cases); dielectric constant κ 3% low and 37% (76 cases); Tauc gap 13% low and 23% (31 cases, and 1 with no value). Over amorphous materials of all sorts, they were 1% high and 2% for 50 bond lengths, and 1% high and 13% for 53 coordination numbers. No formation energy or thermal conductivity was compared.", "properties": {"density": {"bar": "met", "least_change_taken_as_resolved": "12%"}, "Young's modulus": {"bar": "missed, with an error in a change of 21% (23% among films), against a bar of 11% and 64% for predicting no change", "least_change_taken_as_resolved": "26%"}, "refractive index": {"bar": "missed, with an error in a change of 4.1% among films, against a bar of 3.5% and 19% for predicting no change", "least_change_taken_as_resolved": "7%"}, "dielectric constant κ": {"bar": "missed, with an error in a change of 37% (45% among films), against a bar of 15% and 90% for predicting no change", "least_change_taken_as_resolved": "57%"}, "Tauc gap": {"bar": "missed, with an error in a change of 23%, against a bar of 9% and 39% for predicting no change", "least_change_taken_as_resolved": "26%"}, "mean bond length": {"bar": "missed, with an error in a change of 2.7% among films, against a bar of 2% and 22% for predicting no change", "least_change_taken_as_resolved": "4%"}, "mean coordination number": {"bar": "missed, with an error in a change of 13% (15% among films), against a bar of 10% and 69% for predicting no change", "least_change_taken_as_resolved": "17%"}}}, "atoms_in_the_cell": {"Bi": 19, "La": 7, "O": 61, "Ti": 11}, "density_g_per_cm3": 7.081, "youngs_modulus_gpa": 63.95, "mean_coordination": 5.568, "mean_bond_length_angstrom": 2.229, "formation_energy_ev_per_atom": -2.434, "bulk_modulus_gpa": 62.128, "shear_modulus_gpa": 24.07, "failures": [], "structure_from_the_learned_potential": {"cubic_cell_side_angstrom": 11.514, "positions_angstrom": {"Bi": [[6.579, 5.483, 6.18], [3.517, 8.941, 10.885], [9.066, 10.982, 3.384], [4.075, 0.447, 4.33], [6.888, 2.524, 3.167], [5.993, 5.025, 1.22], [1.55, 1.602, 11.276], [0.472, 0.737, 5.74], [7.8, 9.517, 6.468], [6.065, 10.992, 9.308], [8.126, 6.941, 3.417], [8.298, 0.809, 0.085], [1.113, 5.83, 10.827], [9.132, 1.368, 8.3], [5.468, 10.173, 1.641], [10.464, 8.183, 1.095], [11.269, 2.076, 2.685], [0.319, 5.662, 3.562], [3.012, 3.443, 2.535]], "La": [[9.976, 5.374, 7.061], [11.237, 8.842, 5.001], [9.553, 4.34, 0.649], [1.725, 10.349, 2.255], [7.446, 7.824, 10.562], [3.67, 7.881, 5.046], [3.938, 4.778, 8.831]], "O": [[11.35, 1.872, 9.959], [9.51, 2.122, 1.581], [3.878, 3.389, 6.779], [1.567, 3.249, 4.756], [1.725, 2.267, 7.761], [8.31, 2.926, 9.624], [7.799, 5.431, 10.864], [2.519, 5.725, 5.889], [1.877, 7.94, 3.371], [6.48, 7.855, 6.149], [10.878, 4.634, 9.956], [6.059, 2.483, 5.218], [10.308, 11.003, 5.812], [11.441, 6.464, 5.582], [0.422, 0.451, 1.128], [3.84, 2.729, 0.662], [4.532, 0.783, 7.071], [10.733, 9.9, 2.811], [4.011, 9.058, 7.672], [5.319, 6.98, 9.568], [2.788, 1.281, 2.873], [5.258, 3.853, 2.947], [2.603, 5.617, 1.125], [7.827, 5.036, 2.286], [1.89, 8.339, 0.715], [4.741, 6.345, 7.059], [11.348, 6.939, 8.321], [9.767, 8.324, 10.228], [5.722, 0.719, 2.956], [2.457, 6.659, 8.689], [10.506, 4.1, 3.081], [6.84, 8.968, 8.468], [4.042, 9.976, 3.565], [1.882, 3.916, 10.036], [9.568, 8.568, 7.138], [4.221, 2.025, 9.462], [2.929, 11.071, 9.217], [8.121, 10.731, 1.461], [5.613, 4.098, 10.359], [2.052, 11.278, 6.899], [10.274, 7.184, 3.217], [4.499, 8.014, 1.046], [8.505, 9.195, 4.358], [4.224, 6.655, 3.274], [8.422, 7.708, 1.236], [0.953, 3.112, 1.262], [11.111, 6.072, 0.928], [8.173, 11.154, 9.67], [0.926, 4.684, 7.495], [6.082, 0.737, 11.232], [1.262, 10.811, 4.466], [6.689, 2.978, 0.85], [1.683, 8.41, 6.541], [6.166, 3.837, 7.861], [7.171, 1.285, 7.49], [7.768, 5.725, 8.088], [3.609, 10.657, 0.685], [8.595, 5.76, 5.245], [10.371, 3.082, 7.605], [5.833, 9.584, 10.921], [0.608, 9.595, 8.786]], "Ti": [[7.279, 4.399, 9.414], [5.692, 2.267, 6.913], [3.135, 1.106, 8.198], [0.262, 3.348, 8.947], [5.336, 7.832, 7.979], [2.184, 3.863, 6.285], [2.227, 9.817, 7.898], [1.458, 6.582, 7.207], [3.025, 7.174, 1.971], [5.183, 2.382, 11.091], [10.636, 8.533, 8.686]]}}, "structure_relaxed_by_dft": {"cubic_cell_side_angstrom": 11.476, "positions_angstrom": {"Bi": [[6.61, 5.466, 6.127], [3.355, 8.977, 10.847], [9.233, 10.873, 3.131], [4.276, 0.538, 4.404], [6.991, 2.631, 3.123], [5.935, 5.104, 1.191], [1.639, 1.524, 11.299], [0.329, 0.893, 5.913], [7.759, 9.544, 6.346], [6.015, 10.97, 9.187], [8.107, 6.922, 3.358], [8.224, 0.761, 11.47], [1.138, 5.761, 10.823], [9.302, 1.224, 8.403], [5.379, 10.301, 1.533], [10.512, 8.003, 0.969], [11.238, 2.036, 2.717], [0.293, 5.469, 3.451], [3.022, 3.42, 2.574]], "La": [[9.966, 5.274, 7.062], [11.165, 8.565, 4.902], [9.412, 4.208, 0.506], [1.722, 10.329, 2.431], [7.441, 8.014, 10.548], [3.749, 7.833, 5.041], [3.936, 4.77, 8.759]], "O": [[11.345, 1.873, 10.024], [9.448, 2.002, 1.58], [3.821, 3.16, 6.808], [1.483, 3.285, 4.719], [1.638, 2.182, 7.71], [8.291, 3.229, 9.784], [7.678, 5.602, 10.902], [2.594, 5.619, 5.912], [1.895, 7.935, 3.442], [6.433, 7.853, 6.013], [10.849, 4.645, 9.837], [6.264, 2.48, 5.3], [10.032, 0.025, 6.744], [11.467, 6.287, 5.526], [0.471, 0.394, 1.194], [3.811, 2.616, 0.697], [4.682, 0.72, 7.048], [10.752, 9.612, 2.487], [4.005, 9.051, 7.633], [5.346, 6.96, 9.517], [2.773, 1.249, 3.055], [5.253, 3.856, 2.956], [2.627, 5.588, 1.136], [7.795, 5.01, 2.271], [1.779, 8.342, 0.819], [4.748, 6.339, 7.003], [11.311, 6.956, 8.178], [9.755, 8.331, 10.056], [5.847, 0.756, 2.919], [2.464, 6.629, 8.65], [10.343, 3.986, 3.132], [6.82, 8.961, 8.335], [4.011, 10.017, 3.667], [1.917, 3.869, 10.018], [9.556, 8.592, 6.971], [4.238, 2.04, 9.414], [2.905, 11.121, 9.041], [8.039, 10.638, 1.378], [5.514, 4.167, 10.395], [2.153, 11.265, 6.589], [10.264, 7.037, 3.136], [4.38, 8.094, 1.066], [8.676, 9.185, 4.319], [4.25, 6.631, 3.225], [8.394, 7.729, 1.226], [1.026, 3.062, 1.31], [11.108, 5.778, 0.954], [8.062, 10.779, 9.826], [0.954, 4.632, 7.493], [6.009, 0.721, 11.218], [0.368, 10.8, 4.485], [6.665, 3.017, 0.838], [1.721, 8.344, 6.446], [6.129, 3.881, 7.86], [7.217, 1.254, 7.725], [7.779, 5.771, 8.012], [3.424, 10.739, 0.661], [8.623, 5.76, 5.22], [10.388, 2.949, 7.591], [5.602, 9.571, 10.82], [0.631, 9.641, 8.602]], "Ti": [[7.212, 4.557, 9.432], [5.826, 2.24, 6.978], [3.213, 1.194, 8.071], [0.303, 3.305, 8.966], [5.333, 7.81, 7.941], [2.168, 3.814, 6.264], [2.247, 9.861, 7.715], [1.479, 6.544, 7.162], [2.99, 7.173, 1.998], [5.175, 2.412, 11.08], [10.615, 8.568, 8.526]]}}, "run_times": ["melt and quench on the learned potential PET-MAD-S 1.6 (with VASP's single points, to correct its pressure), 6 runs (98 to 103 atoms): 6,577 to 7,721 s each on 4 vCPUs (AMD EPYC).", "r²SCAN+rVV10 relaxation in VASP, 6 runs (98 to 103 atoms): 1,768 to 7,919 s each on 16 vCPUs (AMD EPYC, Intel Xeon).", "r²SCAN response to a field in VASP, with no result, 2 runs: 6,994 to 7,253 s each on 16 vCPUs (AMD EPYC).", "r²SCAN+rVV10 elastic constants in VASP, 6 runs (98 to 103 atoms): 1,418 to 3,267 s each on 16 vCPUs (AMD EPYC, Intel Xeon).", "HSE06 levels in VASP, 4 runs (98 to 103 atoms): 351 to 478 s each on 16 vCPUs (AMD EPYC).", "r²SCAN optical spectrum in VASP, 4 runs (98 to 103 atoms): 844 to 1,046 s each on 16 vCPUs (AMD EPYC, Intel Xeon).", "r²SCAN response to a field in VASP, 2 runs (98 atoms): 2,777 to 3,045 s each on 16 vCPUs (AMD EPYC).", "r²SCAN response to a field in VASP (again, by damped steps, as the Born charges had missed their sum rule), 2 runs (98 atoms): 2,860 to 3,810 s each on 16 vCPUs (AMD EPYC, Intel Xeon).", "r²SCAN+rVV10 force constants in VASP, 2 runs (98 atoms): 955 to 1,038 s each on 16 vCPUs (AMD EPYC)."]}